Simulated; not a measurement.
{"formula": "Hf3RhGe3", "space_group": "C2/m", "property": "Bader charges", "method": {"name": "r²SCAN, with Bader's analysis of the density", "program": "our DFT code", "known_error": "In our tests on over 100 crystals, our DFT code's and VASP's mean charges of an element differed by 0.01 e in the median, and by about 0.3 e at most, in perchlorates, where our DFT code's match a calculation with all the electrons."}, "notes": ["Sites are numbered by element in the order of the structure's list, and are given only where an element's atoms differ by 0.05 e or more.", "A Bader charge is not an oxidation state: in a salt it's usually smaller, and in an alloy it also counts how the atoms share the space.", "Our own script averages the atoms' charges, and gives any maximum of the density on a bond between two like atoms of a non-metal or metalloid to those atoms.", "Electrons between the atoms, as in an electride, count as an atom's unless the density has a maximum there.", "The values leave out spin–orbit coupling."], "values": {"mean_charges_e": {"Hf": 1.48, "Rh": -1.15, "Ge": -1.1}, "charges_of_unlike_sites_e": {"Hf1": 1.59, "Hf2": 1.39, "Hf3": 1.47, "Ge1": -0.54, "Ge2": -1.43, "Ge3": -1.33}, "mean_basin_volumes_Å3": {"Hf": 15.0, "Rh": 18.8, "Ge": 19.7}}, "structure": {"cell": {"a": 10.088, "b": 3.964, "c": 13.05, "beta": 109.72}, "sites": [["Hf", "4i", 0.0163, 0, 0.3744], ["Hf", "4i", 0.1039, 0, 0.9208], ["Hf", "4i", 0.2374, 0, 0.2266], ["Rh", "4i", 0.2667, 0, 0.6031], ["Ge", "4i", 0.3722, 0, 0.454], ["Ge", "4i", 0.3758, 0, 0.9258], ["Ge", "4i", 0.4831, 0, 0.768]], "relaxed_in": "r²SCAN", "starting_structure": "a calculated one from the Alexandria database"}, "ground_state": {"method": "r²SCAN", "program": "our DFT code", "energy_above_hull_meV_per_atom": 34, "magnetic_order": "none"}, "run_times": {"this_property": ["Our DFT code, r²SCAN single point with Bader charges (14 atoms, 441 k-points): 16 s on 16 vCPUs (AMD EPYC)."]}}